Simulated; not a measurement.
{"film": "amorphous In–Ga–Zn oxide (In:Ga:Zn = 2:1:1)", "defect": "one H in an oxygen vacancy", "method": "Plane-wave PAW DFT in VASP 6.6.1, with the potentials In_d, Ga_d_GW, Zn, O and H, at 450 eV, in a periodic amorphous cell of about 72 metal atoms, made self-consistent at the one k-point (¼, ¼, ¼). Each run begins with a rough one in PBEsol, which in a charged cell gives a BRMIX warning, as it starts from neutral atoms. Every run is a single point at a structure that r²SCAN relaxed in our DFT code, in a cell that a learned potential had quenched. A defect's structure is a minimum from a search about one site. It needn't be the lowest there, nor its charge the stable one. The cell has one defect for about 100 O, and a uniform background cancels any charge. Its O are matched to the perfect film's by the least movement, which also names any vacant site, and a distance from the defect is from the nearest of that site and its H. r²SCAN and LAK are meta-GGAs, and HSE06 is a screened hybrid. A shift is a core electron's binding energy, as XPS sees it, less its element's mean in the perfect cell. An initial-state shift has no hole, and is that of the depth of r²SCAN's 1s level, for the metals too. A shift with the hole comes from the cost in total energy of taking an electron from one atom's O 1s, In 3d, Ga 2p or Zn 2p shell and out of the cell, while the valence electrons relax, without spin, and the atoms and the other core electrons are held. That cost less the 1s level's depth is set against its mean over eight O, or two atoms of that metal, drawn at random from the perfect cell, and the difference is added to the initial-state shift. A defect's cell is aligned with the perfect one on the levels of the half of the atoms that lie furthest from the defect. The atoms described are any hydroxyl's O, the nearest metal to any H on metal and, where electrons are trapped, the nearby metal or pair of metals whose spheres gain most s electrons in r²SCAN. Beside an H, those must also match the metals that hold the electrons in our DFT code. If that leaves no O or no metal, the most changed one is added, which is that within 4 Å whose 1s level the defect moves most, up or down. In, Ga and Zn count as bonded to O within 2.65, 2.35 and 2.5 Å, and to H within 2.45, 2.2 and 2.25, and H to O within 1.3.", "film's_making": "The film is modelled by 8 cubic, periodic and stoichiometric cells of 171 atoms, with no surface and no hydrogen of their own. A learned potential cooled each from a melt, at 10 K/ps from 1,900 to 700 K, at no pressure. r²SCAN relaxed the cells to zero pressure, though a cube keeps a shear stress of about 1 GPa, and aged them: it put a vacancy (neutral, and +2) or a proton at each O, or a hydride beside each metal atom, relaxed, undid that and relaxed again, and kept any form that was over 0.04 eV lower with no O–O or metal–metal bond. A wider search can still find lower ones. A sputtered or ALD film isn't made so, and its structure may differ.", "known_errors": "An initial-state shift can have the wrong sign beside a defect: in our first 450 or so defects, r²SCAN's hole added 0.4 to 1.0 eV at a hydroxyl, and took 0.3 to 1.0 eV from a metal with trapped electrons, 0.2 ± 0.1 from a hydride's metal and 0.1 ± 0.2 from an O beside a vacancy. Beside a charged defect that was alone, with no free carriers, the shifts would be roughly 0.2 eV higher for each positive charge and lower for each negative one, which can be 100% of them, and that isn't added. The few drawn atoms leave the zero of the shifts with a hole unsure by about 0.04 eV, or 8% of a shift of 0.5 eV. In five defects' cells, a cutoff of 600 eV or four k-points moved r²SCAN's shifts by at most 0.01 eV, or 2% of their mean size. Between gases, such shifts were within about 5% of those of PySCF with all electrons, though each metal had only two or three gases. No larger cell was tried, and no second code has repeated a film.", "lab_check": "Against hydroxyls' measured O 1s shifts in eight crystalline hydroxides and oxyhydroxides, r²SCAN's were 14% (0.16 eV) off on average, mostly too small, which passes our bar of 25%. LAK's and HSE06's were 12% off. In amorphous InGaZnO₄, ZnGa₂O₄ and ZnAl₂O₄, seven separations of O 1s from a metal's line, less the same in that metal's own oxide, were 92% (0.23 eV) off in r²SCAN, which misses that bar, though the sources themselves scatter by 0.1 to 0.3 eV. The shifts of metal–metal bonds in GaSe and InSe had the right sign and were 33% too small, but are too few for a test. No shift at a vacancy or a hydride was checked.", "series": "XPS shifts: single H atoms in oxygen vacancies in amorphous In–Ga–Zn oxide (In:Ga:Zn = 2:1:1)", "cell": {"name": "cell 6, site 140", "atoms_with_no_defect": "In36 Ga18 Zn18 O99", "side_Å": 13.0, "film's_density_g/cm³": 6.1}, "charge": "−1", "hydrogen_is": "H on metal", "metals_about_the_vacant_site_in_the_perfect_film": "InGaZn", "atoms_within_4_Å_of_the_defect_or_described_below,_by_their_numbers_in_this_cell,_xyz_in_Å": "the vacant site: 0.82 -0.45 1.43; H 170: 0.00 0.00 0.00; Ga 40: 1.72 -0.06 0.25; Zn 60: -1.47 -0.25 0.78; In 9: 2.03 -0.40 2.88; In 13: -0.22 1.84 -1.36; O 161: -1.56 1.80 0.27; O 143: 1.51 -1.29 -1.36; O 169: 1.74 1.77 -0.36; O 133: -1.22 -2.22 0.45; O 137: -0.42 0.36 -2.74; O 101: 0.45 0.25 4.20; O 165: -1.97 0.22 2.63; O 76: -3.11 -0.39 -0.49; In 5: 0.13 -2.92 -1.50; O 105: 3.67 -0.33 -0.28; Ga 49: -0.57 -3.58 1.51; O 159: 3.72 0.97 2.65; Zn 69: -1.64 2.03 2.28; O 85: 2.79 -2.08 3.79; O 74: 0.60 -3.60 2.91; Ga 44: -1.33 -0.29 4.29; In 27: 1.43 -0.44 -3.49; O 166: -1.42 -2.14 4.13; Zn 64: 2.96 2.63 2.52; In 28: 3.36 -2.32 -0.97", "about_this_form": ["A wider search in r²SCAN has since found a lower form at this site and charge.", "In r²SCAN this form's highest filled level lies over the conduction edge or within 0.3 eV of it, so in a larger cell the band may take its electrons.", "Its H is bonded as at charge +1, and metals nearby trap the two further electrons. Except in Ga-rich films with no In, such forms nearly always lie over their site's form at +1 in HSE06, even with the Fermi level at the conduction edge."], "atoms": [{"line": "O 1s of atom 76", "is": "the most changed O within 4 Å", "neighbours_(and_how_many_O_each_metal_has)": "Zn at 2.03 Å (5 O), In at 2.08 Å (6 O), Zn at 2.08 Å (4 O), In at 2.10 Å (4 O)", "from_the_defect_Å": 3.17, "in_the_perfect_film": "Zn at 2.00 Å (5 O), In at 2.05 Å (6 O), In at 2.07 Å (4 O), Zn at 2.44 Å (5 O)", "moved_from_there_Å": 0.02, "initial-state_shift_in_r²SCAN_eV": 0.28, "of_which_the_change_from_the_perfect_film_eV": 0.39, "shift_with_the_hole_eV": {"r²SCAN": 0.17, "LAK": 0.15, "HSE06": 0.19}}, {"line": "Zn 2p of atom 60", "is": "the nearest metal to an H on metal", "neighbours": "O at 1.98, 2.01, 2.08 and 2.12 Å; H at 1.68 Å; nearest metal Zn at 2.74 Å", "from_the_defect_Å": 1.68, "in_the_perfect_film": "O at 1.95, 1.99, 2.07, 2.07 and 2.44 Å; nearest metal Zn at 2.68 Å", "moved_from_there_Å": 0.37, "initial-state_shift_in_r²SCAN_eV": -0.13, "of_which_the_change_from_the_perfect_film_eV": 0.15, "shift_with_the_hole_eV": {"r²SCAN": -0.3, "LAK": -0.33, "HSE06": -0.34}}, {"line": "In 3d of atom 9", "is": "a metal with a share of the trapped electrons", "neighbours": "O at 2.06, 2.16 and 2.19 Å; nearest metal Ga at 2.66 Å", "from_the_defect_Å": 1.88, "in_the_perfect_film": "O at 2.03, 2.09, 2.10, 2.12 and 2.39 Å; nearest metal Zn at 3.18 Å", "moved_from_there_Å": 0.37, "s_electrons_gained_in_r²SCAN": 0.13, "initial-state_shift_in_r²SCAN_eV": -0.07, "of_which_the_change_from_the_perfect_film_eV": 0.15, "shift_with_the_hole_eV": {"r²SCAN": -0.52, "LAK": -0.53, "HSE06": -0.56}}, {"line": "Ga 2p of atom 40", "is": "a metal with a share of the trapped electrons", "neighbours": "O at 1.94, 2.04 and 2.04 Å; H at 1.73 Å; nearest metal In at 2.66 Å", "from_the_defect_Å": 1.53, "in_the_perfect_film": "O at 1.80, 1.85, 1.88 and 1.93 Å; nearest metal In at 2.98 Å", "moved_from_there_Å": 0.26, "s_electrons_gained_in_r²SCAN": 0.06, "initial-state_shift_in_r²SCAN_eV": 0.18, "of_which_the_change_from_the_perfect_film_eV": 0.22, "shift_with_the_hole_eV": {"r²SCAN": -0.44, "LAK": -0.47, "HSE06": -0.46}}], "other_atoms_within_4_Å": {"columns": "the atom (and its neighbours), its distance from the defect in Å, its initial-state shift in r²SCAN, and the change in that from the perfect film, in eV", "rows": ["In 13 (5 O and 1 H, was 5 O) 2.30 0.02 0.03", "O 161 (InGaZn2) 2.40 -0.33 -0.24", "O 143 (In3Ga) 2.41 0.29 -0.17", "O 169 (In2Ga) 2.51 -0.06 -0.15", "O 133 (In2GaZn) 2.57 0.20 -0.07", "O 137 (In2Zn) 2.79 -0.33 0.01", "O 101 (In2Ga) 2.88 -0.36 -0.07", "O 165 (GaZn2) 3.11 -0.22 0.11", "In 5 (6 O) 3.28 0.48 0.02", "O 105 (In3Ga) 3.32 -0.18 -0.23", "Ga 49 (4 O) 3.43 0.10 0.01", "O 159 (In2Zn) 3.45 -0.48 -0.36", "Zn 69 (4 O) 3.47 -0.33 -0.22", "O 85 (In3) 3.48 -0.64 -0.12", "O 74 (InGa2) 3.49 0.44 0.03", "Ga 44 (4 O) 3.58 -0.25 0.00", "In 27 (6 O) 3.79 0.01 0.00", "O 166 (InGa2) 3.89 0.09 0.03", "Zn 64 (3 O) 3.90 0.38 -0.07", "In 28 (5 O) 3.96 0.37 -0.07"]}, "initial-state_shifts_in_r²SCAN_of_the_cell's_98_O": {"mean_change_from_the_perfect_film_of_the_13_within_4_Å_eV": -0.07, "greatest_eV": {"here": 0.92, "at_the_same_sites_in_the_perfect_film": 0.85}, "number_over_+0.8_eV": {"here": 1, "at_the_same_sites_in_the_perfect_film": 1}}, "rough_addition_to_the_shifts_beside_the_defect_if_it_were_alone,_with_no_background_or_free_carriers,_as_a_point_charge_in_the_film's_calculated_static_permittivity_eV": -0.19, "mean_seconds_for_one_hole_on_16_vCPUs,_with_the_last_two_starting_from_r²SCAN's_orbitals": {"the start in PBEsol": 275, "r²SCAN": 500, "LAK": 815, "HSE06": 3132}, "run_times": ["r²SCAN ground state, with core levels and field gradients, in VASP, 2 runs (171 atoms): 468 to 719 s each on 16 vCPUs (AMD EPYC, Intel Xeon).", "single points with a core hole in r²SCAN, then LAK, then HSE06, in VASP, 4 runs (171 atoms): 3,368 to 6,179 s each on 16 vCPUs (AMD EPYC, Intel Xeon).", "LAK ground state, with core levels and field gradients, in VASP (171 atoms): 841 s on 16 vCPUs (AMD EPYC).", "HSE06 ground state, with core levels and field gradients, in VASP (171 atoms): 4,364 s on 16 vCPUs (AMD EPYC)."]}